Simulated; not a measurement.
{"formula": "CrAu3", "space_group": "I4/mmm", "property": "altermagnetism and spin splitting", "method": {"name": "r²SCAN", "program": "dft", "known_error": "Its classing of a given order agreed with a second analysis for all 137 antiferromagnets in our tests, so it is as sure as the calculated order and structure."}, "notes": ["The values leave out spin–orbit coupling.", "The remaining notes are on the crystal's structure and ground state.", "r²SCAN puts the magnetic metals Cr, Fe and Co too low in energy beside many of their compounds, so one that has been made can seem unstable, most of all where that element is among its competing phases.", "r²SCAN can give a metal moments that are too large, or that the real one lacks, and can choose the wrong order."], "structure": {"cell": {"a": 4.119, "c": 16.017}, "sites": [["Cr", "4e", 0, 0, 0.1268], ["Au", "4c", 0, 0.5, 0], ["Au", "4d", 0, 0.5, 0.25], ["Au", "4e", 0, 0, 0.3759]], "relaxed_in": "r²SCAN", "starting_structure": "a calculated one from the Alexandria database"}, "values": {"is_altermagnet": false, "largest_spin_moment_within_a_sphere_μB": 3.83}, "ground_state": {"method": "r²SCAN", "program": "dft", "energy_above_hull_meV_per_atom": 5, "magnetic_order": "antiferromagnetic"}, "notes_on_the_results": {"notes": ["In the calculated order, spins are parallel out to 4.12 Å, and opposed in all of the Cr–Cr pairs at 4.90 Å and in none at 5.79 Å. The real crystal's pattern can be another.", "It isn't an altermagnet, since a translation takes one spin's atoms to the other's, which makes the two spins' bands the same at every k-point. None of the orders that were searched is one."]}}